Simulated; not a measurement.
{"material": "amorphous SiO₂/largely crystalline HfO₂ with an oxide layer of 75% Be and 25% In", "family": "dipole layers between amorphous silica and largely crystalline hafnia", "design": {"dopant": "In", "codopant": "Be", "share": 75}, "added_cations_1e14_per_cm2": {"Be": 5.44, "In": 1.81}, "method": "Learned potentials made this structure. NEP89 quenched the two films, and PET-MAD relaxed them, and then, with every mass set to 25 u, melted the middle of the stack at 5000 K, held it at 3200 K for 4.5 ps, cooled it to 1400 K in 9 ps and then to 100 K, and relaxed it. r²SCAN at 500 eV (PAW, Γ point, dipole correction) then relaxed it for up to 12 steps, towards 0.12 eV/Å. Atoms tagged 0 stayed where the potentials put them, and those tagged 2 moved as one body. The undoped stacks' and crystalline oxides' values were calculated beforehand in the DFT code, with the same PAW files. A threshold shift is the vacuum step of a blank, which is the same stack with a layer of HfO₂, less this stack's.", "check_against_measurements": "This method missed its check: for six elements, differences between mean shifts were 0.32 V off, where 0.25 was allowed and predicting no change gives 0.44. That supports a large change's direction, and not its size. The other quantities are unchecked. No measured shift was compared for Be. No measured shift was compared for In.", "limits": "There is no silicon channel, gate metal or fixed charge, and the layer was put at the interface by hand. The potentials have no explicit long-range electrostatics. PET-MAD's energies favour large dipoles more than r²SCAN's do, so it probably exaggerates differences between layers. The slab's free faces can set its gap. The melt's height is fixed by an assumed volume for each oxide, which the added thickness mostly repeats.", "note": "This is one small glass. Its step scatters from glass to glass by 0.6 to 1.2 V, depending on the layer, so only the mean of many is a prediction. A state's shares are as the DFT code divides it among the atoms, and another division would give other shares.", "zero_of_the_shifts": "The blank only adds HfO₂ to HfO₂, which should shift nothing, yet its vacuum step lies 0.26 ± 0.05 V from that of the stack with no layer, for an unknown cause. So the zero of these shifts is unsure by about that much, and those from the blank were mostly more negative than the measured ones.", "threshold_shift_of_all_cells_V": {"mean": 0.143, "standard_error": 0.076, "cells": 128, "mean_from_the_stack_with_no_layer": 0.407}, "r2SCAN": {"vacuum_step_hafnia_less_silica_eV": -4.135, "slab_gap_eV": 2.012, "highest_filled_state_shares": {"O": 0.95, "Si": 0.03, "Hf": 0.0, "Be": 0.01, "In": 0.0}, "lowest_empty_state_shares": {"O": 0.4, "Si": 0.0, "Hf": 0.58, "Be": 0.0, "In": 0.02}, "threshold_shift_V": 3.108, "largest_force_left_eV_per_angstrom": 0.087, "dopants": {"Be": {"effective_coordination_number": 3.66, "oxygen_bond_angstrom": 1.625, "share_of_its_oxygens_on_Si": 0.44, "share_of_its_oxygens_on_Hf": 0.72}, "In": {"effective_coordination_number": 3.94, "oxygen_bond_angstrom": 2.055, "share_of_its_oxygens_on_Si": 0.38, "share_of_its_oxygens_on_Hf": 0.62}}, "Si_O_Si_bridges": 38, "oxygens_on_one_Si": 20, "O_O_bonds": 0}, "structure_from_the_learned_potentials": {"cell_angstrom": [10.5, 10.5, 28.0], "elements": "O Si O Si O O O O O O Si O Si O O O O Si O Si O O O Si O O Si O O O O Si Si Si O O Si O Si O O O O O O O Si Si Si O Si O Si Si O Si O O O O Si O Si Si O O O O O O Si O O Hf O O O O O O O Hf O O Hf O O Hf Hf Hf Hf O O O O O Hf O O O O O Hf O Hf Hf Hf O Hf O Hf Hf O O O Hf O Hf Hf O O O O Hf O O O O O O Hf O O Hf O O Hf O O Hf Hf O O O O Be Be O O O O O In In O Be O Be Be Be O", "tags": "10001100010110110101101110011001111100011100111000100111100001000000010011211212221112221112221121211221212112211211211221221222211222112112221111111111111111111", "positions_angstrom": [[1.104, 3.642, 9.914], [8.499, 0.38, 6.482], [6.005, 5.307, 8.074], [9.253, 5.872, 7.017], [8.742, 2.55, 11.411], [7.091, 3.552, 9.727], [2.183, 1.842, 8.263], [8.112, 10.235, 7.925], [0.698, 2.908, 6.342], [6.022, 9.104, 9.407], [9.8, 2.844, 7.189], [9.4, 5.882, 10.765], [1.01, 2.162, 9.339], [5.594, 0.103, 7.456], [0.72, 1.982, 13.122], [1.353, 9.796, 12.213], [1.512, 9.627, 7.931], [6.394, 8.228, 10.736], [10.091, 1.973, 8.526], [9.249, 7.209, 9.918], [4.686, 4.386, 10.116], [7.318, 10.379, 5.47], [6.994, 0.996, 9.747], [5.097, 5.413, 11.358], [6.177, 2.114, 11.859], [7.854, 5.862, 6.184], [1.434, 7.113, 6.168], [3.864, 9.795, 13.59], [2.58, 8.476, 9.959], [1.994, 0.681, 5.902], [9.397, 4.352, 7.556], [1.38, 8.485, 11.097], [1.54, 0.977, 12.043], [0.797, 3.457, 13.85], [1.73, 7.432, 12.295], [3.052, 1.363, 12.243], [5.011, 2.874, 6.267], [5.503, 6.865, 5.967], [4.252, 7.87, 5.974], [6.072, 8.994, 12.085], [8.302, 7.627, 19.04], [0.972, 1.094, 10.546], [9.069, 6.907, 8.28], [4.816, 9.271, 5.259], [0.032, 8.2, 10.272], [6.244, 4.767, 12.311], [9.096, 4.255, 15.865], [2.5, 8.381, 8.323], [2.096, 2.129, 6.658], [8.59, 2.023, 6.46], [7.273, 0.38, 15.165], [5.71, 4.23, 5.686], [5.738, 3.947, 8.95], [9.991, 9.633, 16.057], [5.548, 3.766, 16.774], [7.317, 2.262, 10.696], [3.419, 8.811, 16.094], [1.685, 7.072, 7.787], [0.053, 6.23, 6.049], [9.991, 10.393, 6.176], [1.025, 9.971, 6.401], [3.823, 5.672, 12.37], [6.66, 10.376, 8.637], [6.28, 5.552, 6.473], [3.852, 8.416, 7.441], [5.303, 1.534, 5.385], [3.381, 3.003, 6.233], [5.571, 2.79, 7.812], [1.128, 8.597, 5.573], [9.618, 3.082, 16.944], [5.718, 0.02, 5.832], [2.946, 6.941, 5.482], [8.673, 10.031, 15.216], [1.041, 3.953, 17.254], [6.42, 9.135, 20.922], [9.834, 3.878, 14.474], [1.588, 10.485, 19.007], [6.418, 3.889, 20.923], [4.308, 7.611, 18.353], [8.171, 3.562, 22.734], [8.17, 8.814, 22.734], [4.668, 5.003, 21.216], [6.182, 9.702, 14.779], [6.6, 8.91, 17.744], [3.848, 3.373, 15.65], [9.919, 9.137, 20.918], [1.176, 1.12, 22.681], [8.168, 10.252, 21.208], [5.342, 8.276, 15.989], [9.671, 1.53, 18.474], [6.323, 3.701, 18.557], [9.922, 1.162, 20.727], [4.67, 1.12, 22.681], [2.916, 3.89, 20.924], [4.958, 2.274, 18.929], [10.007, 5.453, 16.746], [4.67, 10.25, 21.209], [4.417, 10.361, 18.957], [1.167, 3.56, 22.741], [4.556, 2.154, 14.203], [4.863, 5.204, 19.134], [6.419, 6.413, 20.732], [2.918, 7.666, 22.313], [7.722, 5.175, 18.954], [2.918, 2.414, 22.308], [3.012, 6.109, 18.619], [9.919, 2.416, 22.309], [1.742, 3.511, 15.212], [6.238, 3.137, 13.478], [1.165, 8.814, 22.735], [1.169, 5.001, 21.216], [10.046, 6.774, 18.401], [1.163, 4.612, 12.774], [2.922, 1.167, 20.721], [8.309, 10.345, 19.01], [2.362, 8.525, 14.108], [4.665, 3.56, 22.737], [6.406, 6.942, 18.672], [6.365, 0.564, 18.5], [9.922, 3.886, 20.922], [8.162, 1.124, 22.678], [5.068, 7.514, 14.207], [1.175, 6.373, 22.685], [1.168, 10.253, 21.208], [6.714, 0.838, 16.642], [2.924, 6.416, 20.729], [2.918, 9.141, 20.926], [9.919, 6.412, 20.731], [8.171, 6.372, 22.687], [6.131, 6.464, 16.721], [3.015, 1.55, 18.702], [6.417, 1.163, 20.722], [4.67, 8.81, 22.734], [6.42, 7.664, 22.313], [1.029, 5.176, 18.991], [3.168, 1.874, 16.803], [9.919, 7.669, 22.31], [1.45, 7.512, 18.305], [7.411, 1.72, 14.322], [6.417, 2.415, 22.306], [8.171, 5.002, 21.214], [4.669, 6.37, 22.691], [7.596, 4.577, 15.524], [1.086, 2.518, 18.623], [4.973, 4.857, 14.701], [3.944, 0.862, 13.324], [2.247, 5.95, 12.814], [5.589, 6.802, 10.689], [7.982, 8.0, 10.492], [2.685, 6.55, 14.338], [10.26, 0.428, 17.006], [7.748, 2.276, 18.67], [2.77, 9.123, 18.021], [10.066, 4.09, 11.133], [2.899, 4.788, 17.136], [4.246, 6.132, 13.917], [9.514, 8.477, 17.174], [5.348, 9.0, 13.39], [8.238, 8.933, 18.152], [6.115, 5.064, 15.875], [0.755, 9.137, 15.191]]}, "structure_after_r2SCAN": {"cell_angstrom": [10.5, 10.5, 28.0], "elements": "O Si O Si O O O O O O Si O Si O O O O Si O Si O O O Si O O Si O O O O Si Si Si O O Si O Si O O O O O O O Si Si Si O Si O Si Si O Si O O O O Si O Si Si O O O O O O Si O O Hf O O O O O O O Hf O O Hf O O Hf Hf Hf Hf O O O O O Hf O O O O O Hf O Hf Hf Hf O Hf O Hf Hf O O O Hf O Hf Hf O O O O Hf O O O O O O Hf O O Hf O O Hf O O Hf Hf O O O O Be Be O O O O O In In O Be O Be Be Be O", "tags": "10001100010110110101101110011001111100011100111000100111100001000000010011211212221112221112221121211221212112211211211221221222211222112112221111111111111111111", "positions_angstrom": [[1.113, 3.441, 10.083], [8.499, 0.38, 6.482], [6.005, 5.307, 8.074], [9.253, 5.872, 7.017], [8.533, 2.551, 11.597], [7.099, 3.547, 9.73], [2.183, 1.842, 8.263], [8.112, 10.235, 7.925], [0.698, 2.908, 6.342], [6.064, 9.067, 9.399], [9.8, 2.844, 7.189], [9.466, 5.794, 10.726], [1.01, 2.033, 9.344], [5.594, 0.103, 7.456], [0.704, 1.699, 12.984], [1.345, 9.567, 12.192], [1.512, 9.627, 7.931], [6.395, 8.145, 10.703], [10.091, 1.973, 8.526], [9.246, 7.127, 9.903], [4.664, 4.317, 10.093], [7.318, 10.379, 5.47], [7.015, 0.974, 9.742], [5.095, 5.301, 11.346], [5.987, 2.034, 11.737], [7.854, 5.862, 6.184], [1.434, 7.113, 6.168], [3.846, 9.497, 13.472], [2.595, 8.404, 9.956], [1.994, 0.681, 5.902], [9.397, 4.352, 7.556], [1.38, 8.304, 11.049], [1.543, 0.722, 11.922], [0.776, 3.155, 13.703], [1.723, 7.182, 12.194], [3.057, 1.105, 12.112], [5.011, 2.874, 6.267], [5.503, 6.865, 5.967], [4.252, 7.87, 5.974], [6.083, 8.914, 12.058], [8.248, 7.122, 18.876], [0.962, 0.835, 10.434], [9.069, 6.907, 8.28], [4.816, 9.271, 5.259], [0.021, 8.115, 10.243], [6.23, 4.631, 12.307], [9.007, 3.784, 15.697], [2.5, 8.381, 8.323], [2.096, 2.129, 6.658], [8.59, 2.023, 6.46], [7.267, -0.012, 14.989], [5.71, 4.23, 5.686], [5.738, 3.947, 8.95], [9.916, 9.166, 15.885], [5.51, 3.282, 16.604], [7.219, 2.236, 10.685], [3.436, 8.438, 15.937], [1.685, 7.072, 7.787], [0.053, 6.23, 6.049], [9.991, 10.393, 6.176], [1.025, 9.971, 6.401], [3.771, 5.424, 12.305], [6.66, 10.376, 8.637], [6.28, 5.552, 6.473], [3.852, 8.416, 7.441], [5.303, 1.534, 5.385], [3.381, 3.003, 6.233], [5.571, 2.79, 7.812], [1.128, 8.597, 5.573], [9.507, 2.603, 16.783], [5.718, 0.02, 5.832], [2.946, 6.941, 5.482], [8.649, 9.603, 14.991], [0.955, 3.462, 17.078], [6.356, 8.569, 20.734], [9.802, 3.487, 14.34], [1.527, 9.947, 18.84], [6.354, 3.322, 20.735], [4.25, 7.082, 18.175], [8.107, 2.996, 22.546], [8.106, 8.247, 22.547], [4.604, 4.436, 21.029], [6.131, 9.326, 14.716], [6.554, 8.427, 17.596], [3.803, 2.893, 15.481], [9.855, 8.57, 20.73], [1.112, 0.554, 22.494], [8.104, 9.685, 21.02], [5.332, 7.835, 15.828], [9.592, 1.042, 18.31], [6.263, 3.177, 18.38], [9.858, 0.595, 20.539], [4.606, 0.554, 22.493], [2.852, 3.323, 20.736], [4.895, 1.751, 18.752], [9.907, 4.973, 16.598], [4.606, 9.684, 21.021], [4.358, 9.829, 18.787], [1.103, 2.994, 22.554], [4.597, 1.781, 14.067], [4.793, 4.663, 18.97], [6.355, 5.846, 20.544], [2.854, 7.1, 22.125], [7.662, 4.646, 18.786], [2.854, 1.847, 22.121], [2.953, 5.591, 18.443], [9.855, 1.849, 22.122], [1.708, 3.103, 15.079], [6.274, 2.924, 13.389], [1.101, 8.247, 22.548], [1.105, 4.434, 21.028], [9.982, 6.287, 18.207], [1.128, 4.391, 12.745], [2.858, 0.6, 20.533], [8.253, 9.815, 18.856], [2.341, 8.228, 13.974], [4.601, 2.994, 22.549], [6.353, 6.441, 18.498], [6.316, 0.046, 18.32], [9.858, 3.319, 20.735], [8.098, 0.557, 22.491], [5.058, 7.154, 14.044], [1.111, 5.806, 22.497], [1.104, 9.686, 21.02], [6.824, 0.421, 16.522], [2.86, 5.85, 20.541], [2.854, 8.574, 20.739], [9.855, 5.846, 20.544], [8.107, 5.806, 22.499], [6.123, 5.984, 16.57], [2.951, 1.039, 18.506], [6.353, 0.596, 20.535], [4.606, 8.244, 22.547], [6.356, 7.098, 22.126], [0.953, 4.668, 18.819], [3.127, 1.352, 16.621], [9.855, 7.102, 22.123], [1.395, 7.002, 18.116], [7.35, 1.328, 14.152], [6.353, 1.849, 22.119], [8.107, 4.436, 21.026], [4.605, 5.803, 22.503], [7.509, 4.092, 15.298], [1.022, 2.008, 18.43], [4.872, 4.473, 14.605], [3.979, 0.548, 13.138], [2.199, 5.681, 12.726], [5.565, 6.722, 10.723], [7.976, 7.867, 10.527], [2.639, 6.256, 14.27], [10.169, -0.062, 16.867], [7.691, 1.771, 18.594], [2.701, 8.612, 17.817], [9.942, 3.945, 11.052], [2.844, 4.215, 17.044], [4.169, 5.799, 13.827], [9.426, 7.986, 16.977], [5.3, 8.733, 13.306], [8.183, 8.426, 17.983], [6.037, 4.604, 15.738], [0.729, 8.718, 15.093]]}, "run_times": ["melt and quench of 2 cells with the learned potential PET-MAD, 64 runs (161 atoms): 4,097 to 6,039 s each on 4 vCPUs (AMD EPYC).", "r²SCAN relaxation, 128 runs (161 atoms): 120 to 942 s each on 16 vCPUs (AMD EPYC, Intel Xeon).", "HSE06 single point, 4 runs (161 atoms): 430 to 622 s each on 16 vCPUs (AMD EPYC)."]}